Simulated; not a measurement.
{"conductor": "Ir (fcc)", "boundary": "Σ7 (321)[-111] symmetric tilt boundary", "disorientation_deg": 38.2, "guest": "Cl", "series": ["The resistance that guests add to the Σ7 (321)[-111] symmetric tilt boundary of Ir (fcc)", "The resistance that Cl adds to conductors' grain boundaries"], "method": "Landauer transmission at zero bias between two semi-infinite perfect crystals, from plane-wave PAW DFT in our DFT code, in r²SCAN, PBEsol, LAK (the meta-GGA of Lebeda, Aschebrock and Kümmel) and PBEsol+SOC (with spin–orbit coupling), all on one structure. The junction's potential comes from a slab of 94 atoms, with about 15 Å or more of each crystal, k-points that span 38 Å or more, a Gaussian smearing of 0.1 eV and no search for lower electronic states. Each crystal's potential comes from a bulk run of its own. The plane waves fade out smoothly around 570 eV in r²SCAN, 390 eV in PBEsol, 570 eV in LAK and 390 eV in PBEsol+SOC. The conductance per area, G, is averaged over the electrons' energies at 300 K, with the atoms at rest, and is summed over 511 inequivalent k-points in r²SCAN, which the program refined. With G₁ and G₂ the perfect crystals' ballistic conductances, the specific resistance is 1/G − (1/G₁ + 1/G₂)/2, a formula that takes the arriving electrons' directions to be randomised. 1 fΩ m² is 10⁻¹⁵ Ω m². Those sizes and methods are of the cell with 3.62 guests per nm². The clean boundary has the same cutoffs, in its own repeat.", "structure_found_by": "The clean boundary is flat, ordered and at 0 K. 1,725 trials on interatomic potentials, ranked by the learned potential PET-MAD, proposed its forms. r²SCAN relaxed the best in a periodic bicrystal, whose boundaries are about 13 Å apart, and this is the lowest that ended soundly, or the simplest that ties with it. It was then set between two perfect crystals at r²SCAN's lattice, which were held at the offset of that bicrystal's grains, and r²SCAN relaxed the 19 Å between them again, in a slab with about 7 Å or more of each. At 1.21 guests per nm², a learned potential proposed the guest's sites, r²SCAN relaxed 8 of them, and the lowest sound one was taken. Each denser cell starts from that site in a smaller repeat, with no new search, so it needn't be the lowest form at its coverage, and whether it would form wasn't calculated. Every cell was relaxed as a bicrystal with guests at one of its two boundaries, whose grains could part and slide, and then between perfect crystals as the clean one was. The guests are an ordered array, and not a random one. The dilute guest had no moment over 0.1 μB, so no cell has spin.", "tests": "On 15 ordered grain boundaries in 11 conductors, 25 Å of each crystal in the slab changed the resistance by at most 0.5%. Relaxing a region about 10 Å thicker around each of those boundaries changed its resistance by at most 2%. As a second code, SIESTA with TBtrans repeated 200 of our smaller ordered boundaries in PBEsol, on the same structures and by the same formula. Of those, 95 had a guest, and 183 were drawn at random. It gave no result on 2 more. Our DFT code's whole resistance differed from SIESTA's by a median 1.3%, and by at most 20%. In seven null tests, in which the guest was the host's own atom in a shaken supercell, the resistance came within 1.5% of the clean boundary's, and our margin for a real change is twice that. Without the refined run, what the guests add in the main method moved by a median 0.2% of the clean boundary's resistance, and by at most 3%, in 51 cells of 19 cases. A null test at copper's coherent twin was then 3.6% off, so without that run the margin is 7% at a boundary that reflects under a tenth.", "lab_check": "We found no usable measurement of what a known amount of an impurity adds to a boundary's resistance. On elemental metals' clean boundaries this method missed its lab check, as in earlier studies, since real polycrystals resisted up to several times as much.", "the_dilute_site": {"about": "In r²SCAN, PBEsol and RPBE, on r²SCAN's structures, scaled to each method's lattice, at a fixed length and at 0 K. A negative energy favours the boundary over the guest's lowest site in the bulk. In 20 tests, twice the area moved such an energy by about 0.04 eV on average (3 to 6% of the mean size), and by 0.2 eV at most. The lab check above isn't of these energies.", "sort": "in place of Ir", "distance_from_the_boundary's_plane_A": 0.4, "segregation_energy_eV": {"r²SCAN": -2.24, "PBEsol": -2.19, "RPBE": -2.05}}, "by_coverage": [{"guests_per_nm2": 1.21, "guests'_spacing_along_their_rows_and_between_those_A": [8.6, 9.6], "doubts": ["Some of these results are doubtful; see the notes after them."], "results": {"r²SCAN": {"specific_resistance_fOhm_m2": 0.758, "conductance_per_fOhm_m2": 0.7952, "perfect_crystal's_ballistic_conductance_per_fOhm_m2": 2.0, "percent_of_channels_reflected": 60.3, "program's_estimate_of_the_k_sum's_error_in_the_conductance_percent": 0.9}, "PBEsol": {"specific_resistance_fOhm_m2": 0.729, "conductance_per_fOhm_m2": 0.8164, "perfect_crystal's_ballistic_conductance_per_fOhm_m2": 2.02, "percent_of_channels_reflected": 59.6, "program's_estimate_of_the_k_sum's_error_in_the_conductance_percent": 1.0}, "LAK": {"specific_resistance_fOhm_m2": 0.811, "conductance_per_fOhm_m2": 0.7585, "perfect_crystal's_ballistic_conductance_per_fOhm_m2": 1.97, "percent_of_channels_reflected": 61.5, "program's_estimate_of_the_k_sum's_error_in_the_conductance_percent": 1.0}, "PBEsol+SOC": {"specific_resistance_fOhm_m2": 0.753, "conductance_per_fOhm_m2": 0.7838, "perfect_crystal's_ballistic_conductance_per_fOhm_m2": 1.91, "percent_of_channels_reflected": 59.0, "program's_estimate_of_the_k_sum's_error_in_the_conductance_percent": 0.9}}, "clean_boundary's_specific_resistance_fOhm_m2": {"r²SCAN": 0.755, "PBEsol": 0.724, "LAK": 0.816, "PBEsol+SOC": 0.743}, "added_resistance_fOhm_m2": {"r²SCAN": 0.003, "PBEsol": 0.006, "LAK": -0.005, "PBEsol+SOC": 0.01}, "added_as_percent_of_the_clean": {"r²SCAN": 0, "PBEsol": 1, "LAK": -1, "PBEsol+SOC": 1}, "agreement": "The change is within our margin of 3% in every method.", "in_r²SCAN": {"guest's_neighbours_within_1.25_times_its_shortest_bonds_A": {"Ir": [2.34, 2.41, 2.51, 2.53, 2.76]}, "widening_over_the_clean_boundary_A": 0.04, "grains'_slide_from_the_start_A": 0.07, "largest_change_in_a_distance_under_3.5_A_from_the_start_A": 0.03, "guest's_Bader_charge_e": -0.33}, "notes_on_the_results": {"doubts": ["In r²SCAN and PBEsol and LAK and PBEsol+SOC this cell or the clean one lacks the second, refined self-consistent run, so their difference is less sure.", "In the transmission's longer slab r²SCAN leaves a force of 0.10 eV/Å on a relaxed atom."]}}, {"guests_per_nm2": 3.62, "guests'_spacing_along_their_rows_and_between_those_A": [4.7, 5.9], "doubts": ["Some of these results are doubtful; see the notes after them."], "results": {"r²SCAN": {"specific_resistance_fOhm_m2": 0.753, "conductance_per_fOhm_m2": 0.7986, "perfect_crystal's_ballistic_conductance_per_fOhm_m2": 2.0, "percent_of_channels_reflected": 60.2, "program's_estimate_of_the_k_sum's_error_in_the_conductance_percent": 0.8}, "PBEsol": {"specific_resistance_fOhm_m2": 0.728, "conductance_per_fOhm_m2": 0.8176, "perfect_crystal's_ballistic_conductance_per_fOhm_m2": 2.02, "percent_of_channels_reflected": 59.5, "program's_estimate_of_the_k_sum's_error_in_the_conductance_percent": 0.8}, "LAK": {"specific_resistance_fOhm_m2": 0.799, "conductance_per_fOhm_m2": 0.7663, "perfect_crystal's_ballistic_conductance_per_fOhm_m2": 1.98, "percent_of_channels_reflected": 61.2, "program's_estimate_of_the_k_sum's_error_in_the_conductance_percent": 0.8}, "PBEsol+SOC": {"specific_resistance_fOhm_m2": 0.755, "conductance_per_fOhm_m2": 0.7822, "perfect_crystal's_ballistic_conductance_per_fOhm_m2": 1.91, "percent_of_channels_reflected": 59.1, "program's_estimate_of_the_k_sum's_error_in_the_conductance_percent": 0.8}}, "clean_boundary's_specific_resistance_fOhm_m2": {"r²SCAN": 0.755, "PBEsol": 0.724, "LAK": 0.816, "PBEsol+SOC": 0.743}, "added_resistance_fOhm_m2": {"r²SCAN": -0.002, "PBEsol": 0.004, "LAK": -0.018, "PBEsol+SOC": 0.012}, "added_as_percent_of_the_clean": {"r²SCAN": 0, "PBEsol": 1, "LAK": -2, "PBEsol+SOC": 2}, "agreement": "The change is within our margin of 3% in every method.", "in_r²SCAN": {"guest's_neighbours_within_1.25_times_its_shortest_bonds_A": {"Ir": [2.36, 2.4, 2.43, 2.56, 2.6]}, "widening_over_the_clean_boundary_A": 0.1, "grains'_slide_from_the_start_A": 0.38, "largest_change_in_a_distance_under_3.5_A_from_the_start_A": 0.21, "guest's_Bader_charge_e": -0.33}, "notes_on_the_results": {"doubts": ["From its start at the searched site the grains slid by 0.4 Å, and neighbours' distances changed by up to 0.2 Å. So the boundary has changed its form, and the added resistance includes that.", "In r²SCAN and PBEsol and LAK and PBEsol+SOC this cell or the clean one lacks the second, refined self-consistent run, so their difference is less sure."]}}], "the_boundary": {"about": "In r²SCAN, for the clean boundary in the periodic bicrystal. A bond joins atoms within 3.28 Å. An atom is disturbed if its neighbours lie, as a root mean square, over a tenth of the shortest bond from their places in either grain.", "lattice_constants_A": [3.845, 3.845, 3.845], "energy_J_m2": 1.521, "excess_volume_A3_per_A2": 0.28, "repeat's_area_A2": 27.7, "the_boundary's_plane_is": "a glide plane", "disturbed_atoms_per_nm2": 36.2, "net_bonds_missing_per_nm2": 28.9, "shortest_distances_A": {"bicrystal": {"Ir–Ir": 2.52}, "bulk": {"Ir–Ir": 2.72}}}, "structure_at_3.62_guests_per_nm2": {"guest's_place_among_the_atoms_between_counted_from_0": 17, "repeat_in_the_plane_A": [[4.4398, 4.1531, 0.0], [-2.2199, 4.1531, 0.0]], "lower_crystal": {"fills_the_heights_below_A": 3.227, "vectors_A": [[-2.2199, 4.1531, 0.0], [-4.4398, -4.1531, 0.0], [0.0, -2.6698, 0.5138]], "atoms_A": [["Ir", -0.544, 2.827, 6.566]]}, "atoms_between_A": [["Ir", 1.677, 2.239, 3.477], ["Ir", -0.553, 3.714, 4.009], ["Ir", -0.548, 1.052, 4.508], ["Ir", 1.668, 6.683, 5.026], ["Ir", 1.671, 4.02, 5.554], ["Ir", -0.552, 5.503, 6.035], ["Ir", -0.544, 2.833, 6.571], ["Ir", 3.899, 4.316, 7.077], ["Ir", 1.667, 5.782, 7.579], ["Ir", 1.69, 3.11, 8.121], ["Ir", -0.559, 4.603, 8.647], ["Ir", -0.531, 1.932, 9.144], ["Ir", 1.714, 7.553, 9.617], ["Ir", 1.657, 4.895, 10.106], ["Ir", 1.666, 2.222, 10.701], ["Ir", -0.538, 3.758, 11.158], ["Ir", 1.668, 6.683, 12.141], ["Cl", 3.168, 4.776, 12.212], ["Ir", 0.264, 2.433, 13.159], ["Ir", 0.1, 5.017, 13.546], ["Ir", 2.403, 3.627, 14.179], ["Ir", 2.427, 6.333, 14.711], ["Ir", 0.185, 0.674, 15.185], ["Ir", 0.171, 3.361, 15.67], ["Ir", 0.201, 6.031, 16.183], ["Ir", 2.405, 4.538, 16.715], ["Ir", 2.418, 7.216, 17.249], ["Ir", 0.193, 1.576, 17.745], ["Ir", 0.191, 4.242, 18.249], ["Ir", 2.412, 2.757, 18.762], ["Ir", 2.405, 5.424, 19.285], ["Ir", -2.031, 3.94, 19.795], ["Ir", 0.188, 2.451, 20.306], ["Ir", 0.192, 5.127, 20.824], ["Ir", 2.406, 3.642, 21.329], ["Ir", 2.415, 6.317, 21.856]], "upper_crystal": {"fills_the_heights_above_A": 22.108, "vectors_A": [[2.2199, -4.1531, 0.0], [4.4398, 4.1531, 0.0], [0.0, 2.6698, 0.5138]], "atoms_A": [["Ir", 2.415, 5.421, 19.282]]}}, "run_times": ["r²SCAN relaxation between two leads, in our DFT code (64 atoms): 19 s on one H200.", "r²SCAN relaxation of a bicrystal and its third vector, in our DFT code, 2 runs (144 atoms): 160 to 515 s each on 32 vCPUs (AMD EPYC 9755).", "r²SCAN relaxation between two leads, in our DFT code, 2 runs (64 to 192 atoms): 133 to 2,250 s each on 32 vCPUs (AMD EPYC, AMD EPYC 9755).", "r²SCAN transmission in our DFT code, in which at least one calculation stopped for want of memory: 2,488 s on 32 vCPUs (AMD EPYC 9755).", "r²SCAN transmission in our DFT code (282 atoms): 479 s on one H100.", "PBEsol transmission in our DFT code, 3 runs (94 to 282 atoms): 933 to 16,935 s each on 32 vCPUs (AMD EPYC 9755, Intel Xeon).", "LAK transmission in our DFT code, in which at least one calculation stopped for want of memory: 1,021 s on 32 vCPUs (AMD EPYC 9755).", "LAK transmission in our DFT code (282 atoms): 528 s on one H100.", "PBEsol+SOC transmission in our DFT code, 3 runs (94 to 282 atoms): 211 to 4,593 s each on one H100.", "r²SCAN transmission in our DFT code, 2 runs (94 atoms): 1,528 to 1,758 s each on 32 vCPUs (AMD EPYC 9755).", "LAK transmission in our DFT code, 2 runs (94 atoms): 661 to 879 s each on 32 vCPUs (AMD EPYC).", "r²SCAN relaxation of a bicrystal and its third vector, in our DFT code, 2 runs (48 atoms): 71 to 193 s each on 16 vCPUs (Intel Xeon 6975P-C)."]}